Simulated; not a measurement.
{"series": "Core levels of the products of the adsorption of the halogens on bare Rh(111)", "what_changes": "the halogen", "about": "These values are gathered from the members' own records, and the series may have further members that aren't given here. A pair of members is compared in the methods that have both. The methods disagree on it if two put it in opposite orders, each by more than any stated margin, and it's otherwise too close to tell if one is within that margin. Signs are counted likewise. A percentage is null where the mean size is within the margin. Agreement between methods doesn't show that they're right.", "quantities": [{"quantity": "shift of the named atom's line from the free molecule's, in eV", "methods_and_checks": ["Plane-wave PAW DFT in VASP 6.6.1, as the difference of total energies with and without a core hole, corrected on a surface for the hole's periodic images. Each functional takes the same structure, which r²SCAN+rVV10 in our DFT code relaxed, mostly from a learned potential's proposal. Each element's binding energies are tied to one measured line, so the functionals' agreement on their size shows little, and it's their changes between members that test them. The runs have a frozen core, and on our test molecules r²SCAN's 2p shifts of Al, Si, P and S were on average 6 to 7% larger than all-electron PySCF's, by up to 0.6 eV, and some metals' were off by as large a share or more. A small shift whose initial- and final-state parts nearly cancel can be off by a larger one. A member with unlike atoms of an element gives the sort that its note names. Unless the quantity names an element, that atom can be of another element from one member to the next, as the one that binds comes first. Outside metals each face has its own zero, its vacuum level, so a change of binding energy between faces includes that of their potentials, and spectra wouldn't show it as it stands. Members can differ in their site and coverage, and their own records have the known errors."], "members": [{"member": "F2", "note": "1s of F, bonded to 3 Rh of the surface; counted from free F2's F bonded to F; its sort is unchecked against measurements", "r²SCAN": -8.91, "RPBE": -8.97, "PBEsol": -8.7}, {"member": "Cl2", "note": "2p3/2 of Cl, bonded to 3 Rh of the surface; counted from free Cl2's Cl bonded to Cl", "r²SCAN": -4.22, "RPBE": -4.22, "PBEsol": -3.93}, {"member": "Br2", "note": "3d5/2 of Br, bonded to 3 Rh of the surface; counted from free Br2's Br bonded to Br", "r²SCAN": -3.3, "RPBE": -3.28, "PBEsol": -3.03}], "agreement": {"margin": 0.1, "all methods": {"on_each_member's_sign": {"agree": 3, "disagree": 0}, "on_each_pair's_order": {"agree": 3, "disagree": 0}}, "RPBE against r²SCAN": {"on_each_member's_sign": {"agree": 3, "disagree": 0}, "on_each_pair's_order": {"agree": 3, "disagree": 0}, "mean_difference": -0.0133, "mean_absolute_difference_as_percent_of_the_mean_size": 0.5, "mean_absolute_difference_in_changes_between_members_as_percent_of_their_mean_size": 1.4}, "PBEsol against r²SCAN": {"on_each_member's_sign": {"agree": 3, "disagree": 0}, "on_each_pair's_order": {"agree": 3, "disagree": 0}, "mean_difference": 0.257, "mean_absolute_difference_as_percent_of_the_mean_size": 4.7, "mean_absolute_difference_in_changes_between_members_as_percent_of_their_mean_size": 1.4}}}, {"quantity": "shift from the substrate's own line, of a surface atom that the species has changed, in eV", "methods_and_checks": ["Plane-wave PAW DFT in VASP 6.6.1, as the difference of total energies with and without a core hole, corrected on a surface for the hole's periodic images. Each functional takes the same structure, which r²SCAN+rVV10 in our DFT code relaxed, mostly from a learned potential's proposal. Each element's binding energies are tied to one measured line, so the functionals' agreement on their size shows little, and it's their changes between members that test them. The runs have a frozen core, and on our test molecules r²SCAN's 2p shifts of Al, Si, P and S were on average 6 to 7% larger than all-electron PySCF's, by up to 0.6 eV, and some metals' were off by as large a share or more. A small shift whose initial- and final-state parts nearly cancel can be off by a larger one. A member with unlike atoms of an element gives the sort that its note names. Unless the quantity names an element, that atom can be of another element from one member to the next, as the one that binds comes first. Outside metals each face has its own zero, its vacuum level, so a change of binding energy between faces includes that of their potentials, and spectra wouldn't show it as it stands. Members can differ in their site and coverage, and their own records have the known errors."], "members": [{"member": "F2", "note": "3d5/2 of surface Rh bonded to 9 Rh, and to F of the species; its sort is unchecked against measurements", "r²SCAN": -0.38, "RPBE": -0.39, "PBEsol": -0.37}, {"member": "Cl2", "note": "3d5/2 of surface Rh bonded to 9 Rh, and to Cl of the species", "r²SCAN": -0.35, "RPBE": -0.35, "PBEsol": -0.34}, {"member": "Br2", "note": "3d5/2 of surface Rh bonded to 9 Rh, and to Br of the species", "r²SCAN": -0.34, "RPBE": -0.34, "PBEsol": -0.33}], "agreement": {"margin": 0.1, "all methods": {"on_each_member's_sign": {"agree": 3, "disagree": 0}, "on_each_pair's_order": {"agree": 0, "disagree": 0, "too_close_to_tell": 3}}, "RPBE against r²SCAN": {"on_each_member's_sign": {"agree": 3, "disagree": 0}, "on_each_pair's_order": {"agree": 0, "disagree": 0, "too_close_to_tell": 3}, "mean_difference": -0.00333, "mean_absolute_difference_as_percent_of_the_mean_size": 0.9, "mean_absolute_difference_in_changes_between_members_as_percent_of_their_mean_size": null}, "PBEsol against r²SCAN": {"on_each_member's_sign": {"agree": 3, "disagree": 0}, "on_each_pair's_order": {"agree": 0, "disagree": 0, "too_close_to_tell": 3}, "mean_difference": 0.01, "mean_absolute_difference_as_percent_of_the_mean_size": 2.8, "mean_absolute_difference_in_changes_between_members_as_percent_of_their_mean_size": null}}}]}